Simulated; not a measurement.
{"formula": "SrAt3", "space_group": "P2_1/m", "property": "one free layer's structure and bands, and the energy to peel it off the crystal", "method": {"name": "r²SCAN+rVV10", "program": "dft", "known_error": "In our tests its exfoliation energies lay within the wide scatter of measurements for three crystals and 35% under the one measurement for a fourth, and of gapless layers only graphene has been compared, whose work function it put 0.3 eV too low."}, "notes": ["The layer's values leave out spin–orbit coupling.", "The layer was relaxed with about 14 Å of vacuum between its images, keeping its symmetry, and wasn't tested for distortions or unstable vibrations. Its cell is converged to about 0.3% by its stress, with any steps made between relaxations in fixed cells.", "The space group and the ground state are the bulk crystal's, as are the sizes of the errors in the later notes, though their warnings about the method hold for the layer too.", "The remaining notes are on the crystal's structure and ground state.", "Nearly all the compounds of At from which the hull is built are copies of like elements' compounds, so a missing competing phase is likelier than usual.", "Spin–orbit coupling, left out unless a result names it, is strong in At. In our r²SCAN tests it raised four astatides' formation energies by 0.2 eV per At atom, lowered KAtF₄'s by as much, and narrowed the astatides' gaps by up to 0.9 eV."], "caution": "Some of these results are doubtful; see the notes after them.", "structure": {"free_layer": {"layer_group_in_its_standard_setting": "pmmn", "cell": {"a": 4.693, "b": 6.689, "gamma": 90.0}, "columns": ["element", "x", "y", "height_Å"], "atoms": [["Sr", 0.75, 0.25, -1.871], ["Sr", 0.25, 0.75, 1.871], ["At", 0.25, 0.5011, -3.836], ["At", 0.25, 0.9989, -3.836], ["At", 0.75, 0.75, -0.594], ["At", 0.25, 0.25, 0.594], ["At", 0.75, 0.0011, 3.836], ["At", 0.75, 0.4989, 3.836]], "relaxed_in": "r²SCAN+rVV10"}, "bulk_crystal": {"cell": {"a": 6.683, "b": 4.718, "c": 11.078, "beta": 98.68}, "sites": [["Sr", "2e", 0.2077, 0.25, 0.3299], ["At", "2e", 0.0879, 0.25, 0.8479], ["At", "2e", 0.586, 0.25, 0.8485], ["At", "2e", 0.7365, 0.25, 0.4459]], "relaxed_in": "r²SCAN+rVV10", "starting_structure": "a guess, made by putting other elements into another crystal's structure, with its cell estimated from like compounds, by learned potentials and a fit to DFT's volumes"}}, "values": {"exfoliation_energy_meV_per_Å2": 15.3, "exfoliation_energy_meV_per_atom": 60, "layer_band_gap_eV": 0.0, "layer_states_at_fermi_level_per_eV_per_atom": 0.11, "layer_work_function_eV": 5.12, "layer_magnetic_order": "none", "layer_thickness_between_outermost_nuclei_Å": 7.67, "layer_strain_when_freed_percent": {"least": -0.5, "greatest": 0.1}, "layer_spacing_in_the_crystal_Å": 10.95, "shortest_contact_between_layers_Å": 4.4}, "ground_state": {"method": "r²SCAN+rVV10", "program": "dft", "energy_above_hull_meV_per_atom": 0, "magnetic_order": "none"}, "notes_on_the_results": {"notes": ["The shortest contact between the crystal's layers is At–At, which may be partly a chemical bond, unlike those in the van der Waals crystals of our tests.", "The remaining notes are on the crystal's structure and ground state.", "Spin–orbit coupling takes the ground state's density of states at the Fermi level from 0.11 to 0.13 per eV per atom."]}, "run_times": {"this_property": ["r²SCAN+rVV10 single point, 4 runs (8 atoms): from 27 s (108 k-points, cell with vacuum) to 99 s (648 k-points) on 16 vCPUs, summing to 3.8 min.", "r²SCAN+rVV10 single point (8 atoms, 108 k-points, cell with vacuum): 3.0 min on 4 vCPUs (Intel Xeon).", "r²SCAN+rVV10 relaxation in a fixed cell, 4 runs (8 atoms, 108 k-points, cell with vacuum, 3 steps): 71 to 97 s each on 16 vCPUs, summing to 5.3 min.", "r²SCAN+rVV10 single point with band energies (8 atoms, 108 k-points, bands at 114 k-points, cell with vacuum): 66 s on 16 vCPUs (Intel Xeon).", "Together these used 2.9 vCPU-hours."]}}